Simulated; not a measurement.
{"material": "amorphous Al₀.₆Ca₀.₄O₁.₃ on Ge", "family": "amorphous insulators on silicon, germanium and other cubic channels", "design": {"channel": "Ge", "host": "Al", "guest": "Ca", "share": 0.4, "nitrogen": 0}, "what": "band alignment of amorphous Al₀.₆Ca₀.₄O₁.₃ and Ge(001), as the mean of 10 stacks", "method": "A stack is periodic, with two abrupt interfaces on Ge(001), and has no native oxide, interlayer or hydrogen. No fixed charge is added. The insulator has just enough extra anions to take the electrons of the faces' cut bonds. The insulator was melted and quenched between the faces by the learned potential PET-MAD, with every mass set to 25 u, under restraints that keep the channel whole, its back bonds free of anions, the anions apart and the film unpolarised. Then r²SCAN relaxed it for up to about eight steps at one k-point, with the channel's inner planes held, and lined up the two sides by the potentials at their atoms. The insulator's edges are medians over 6 cells of the glass alone, which PET-MAD quenched and r²SCAN relaxed. They are from PBE0 with 1/ε∞ of exact exchange, in one snapshot of PET-MAD's zero-point and 300 K vibrations. The channel's edges are HSE06's at r²SCAN's lattice, with the valence edge raised as spin–orbit coupling raises r²SCAN's. The code is our DFT code, but for the channel's lattice and spin–orbit shift and the glass's ε∞, which are VASP's. VASP is version 6.6.1, in our patched build r9 for the channel, and our patched build r10 for the permittivity. Stacks and cells of the glass are tested by their structures, with limits of our own, and those that fail are left out of the means. A stack fails if no chain of bonds leads through its insulator, if it holds a molecule of N₂, or if it partly crystallised. A cell of the glass fails for either of the last two reasons, and also counts as partly crystallised if neighbouring cations' bond-order vectors q₆ overlap by over 0.5 on average. One with a bond between two anions is also run in r²SCAN on 2×2×2 k-points, and fails unless it has a gap of at least 0.5 eV there. Any that fail several tests are counted under only one. The method's own check against measurements was made without these tests. PET-MAD gives forces in two ways, as the gradient of its energy and by a quicker direct prediction, which needn't agree with it. The glass alone was quenched with the gradient. The stacks, and the glasses in the method's own check against measurements, were quenched with the direct forces. On average, the middles of the stacks' films are 91% as dense as the glass. In 2 of the 10 stacks that count, the potential bends inside the channel as if that had lost electrons to the film. The optical permittivity is from r²SCAN in VASP.", "check_against_measurements": {"summary": "This method failed its check, against internal photoemission from one group on 12 channels and photoemission from seven groups on silicon. Between channels, a change in the insulator's conduction edge over the channel's valence edge was 0.68 eV off (root mean square), where 0.5 was allowed and predicting no change gives 0.70. A change of insulator was 0.69 eV off for electrons, against 0.64, and 0.87 for holes, against 0.92. Without silica, both were about twice as far off as predicting no change. Against internal photoemission, the conduction edges of insulators other than silica lay 0.5 eV too low on silicon, on average, and 0.5 eV too high on germanium. Barriers for holes were 0.7 eV too high on average, and Al₂O₃'s and HfO₂'s on silicon 0.9 to 2.3 eV too high. Nine of the alloy channels weren't compared, SiGe among them. The channel's gap, which the barrier for electrons subtracts, is unchecked, as are the density, the permittivity and the bonds.", "properties": {}}, "caveats": ["The potential feels no long-range field, and it sets where the ions near the interface end up, and so the interface's dipole. Melting eight pairs again in r²SCAN moved their mean barriers by up to 0.7 eV, and the standard errors leave that out.", "A stack has a gap if r²SCAN gives it over 0.3 eV at its one k-point. The others are averaged in, and the mean is unsound if they are the majority.", "By our own rule, a cell is partly crystallised if its cations' strongest Bragg peak is over half a perfect crystal's. Glassy ones have 0.15 to 0.4 of it, and some lie between.", "The hybrid's gaps of these glasses can miss those of real films by about 2 eV either way. Silica's is 9.9 eV against a measured 8.9 (Afanas'ev and Stesmans, 2000)."], "against_photoemission": "This very pair wasn't compared. In the check's Al₂O₃ on Ge, the insulator's conduction edge over the channel's valence edge is 0.58 eV above one group's measured value, and the barrier for holes is 0.48 eV above what follows from that group's gap of the insulator. This design may miss by another amount.", "percent_of_stacks_with_a_gap": 80.0, "channel_gap_ev": 0.618, "values": {"electron_barrier_ev": 3.009, "hole_barrier_ev": 2.868, "insulator_gap_ev": 6.495, "density_g_cm3": 2.822, "optical_permittivity": 2.763}, "standard_errors_of_sampling": {"electron_barrier_ev": 0.125, "hole_barrier_ev": 0.121, "insulator_gap_ev": 0.095, "density_g_cm3": 0.026, "optical_permittivity": 0.019}, "standard_deviation_between_stacks_ev": 0.317, "with_the_glass_edges_from": {"r2scan": {"electron_barrier_ev": 2.263, "hole_barrier_ev": 1.112}, "hse06": {"electron_barrier_ev": 2.506, "hole_barrier_ev": 1.908}, "dielectric_dependent_pbe0_at_rest": {"electron_barrier_ev": 3.152, "hole_barrier_ev": 3.028}}, "tests_of_the_structures": {"stacks": {"calculated": 10, "passed": 10}, "cells_of_the_glass": {"calculated": 6, "passed": 6}}, "definitions": "The barrier for holes is the channel's valence edge less the insulator's, and that for electrons is the insulator's conduction edge less the channel's. By our own rule, the glass's valence edge passes over one filled level for every 20 anions, which in oxides usually puts it 0.2 to 0.7 eV under the highest, and with nitrogen can put it further. Its conduction edge passes over up to as many empty levels that are spread over fewer than ten atoms.", "run_times": ["r²SCAN and HSE06 on the channel's crystal in our DFT code (8 atoms): 44 s on 16 vCPUs (Intel Xeon).", "melt and quench of the insulator on the channel with PET-MAD, 10 runs (249 atoms): 750 to 1,465 s each on 16 vCPUs (AMD EPYC, Intel Xeon).", "r²SCAN relaxation of the stack in our DFT code, 10 runs (249 atoms): 299 to 628 s each on 16 vCPUs (AMD EPYC, Intel Xeon).", "melt, quench and vibrations of the glass with PET-MAD, on its energy's gradient, 6 runs (115 atoms): 3,771 to 4,023 s each on 4 vCPUs (AMD EPYC).", "r²SCAN relaxation of the glass in our DFT code, 6 runs (115 atoms): 104 to 429 s each on 16 vCPUs (AMD EPYC, Intel Xeon).", "levels of the glass in our DFT code, once with HSE06 and twice with dielectric-dependent PBE0, 6 runs (115 atoms): 161 to 285 s each on 16 vCPUs (AMD EPYC, Intel Xeon)."]}